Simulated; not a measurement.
{"material": "Cu(001) on Ta₂C(01−12) (anti-CdI₂ structure)", "family": "metal films on conducting carbides and nitrides", "design": {"metal": "Cu(001)", "substrate": "Ta2C(01-12)"}, "interface": "Cu(001) on Ta₂C(01−12) (anti-CdI₂ structure)", "metal_structure": "fcc", "model": "A clean film on a clean face, at 0 K. It is strained to a common cell with at least six of its atoms to a layer, and never to a smaller one or a multiple of that, even where the two lattices match, so it usually meets the face at many different sites. The work of adhesion is the work to part them, or twice the metal's surface energy if that is less. The contact angle follows from it by the Young–Dupré equation.", "method": "r²SCAN+rVV10 with PAW at 450 eV, in the DFT code. The learned potential PET-MAD searched for the face's reconstruction and the film's placing, and DFT relaxed the lowest that it found, with the ceramic's lower half held and the film's outer layers rigid. There is no dipole correction. Each material's crystal and surface energy, and an insulator's band edges, were calculated once beforehand, and aren't among this design's timed runs.", "check_against_measurements": {"summary": "The work of adhesion was compared with published wetting, mostly read at second hand (Samsonov 1980, Xiao 1996, Nicholas 1998, Frage 2002, and others). Nearly all is of liquid drops, whose works were divided by 0.78, the median ratio of the liquids' measured tensions to the calculated surface energies. Only six pairs on these crystals were scored, too few for a verdict. Changes between Ag, Cu, Co and Ni on TiN were 0.89 J/m² off, against 1.68 for predicting none. The one change of substrate was 2.7 J/m² off, against a single doubtful angle for Co on ZrN, so the least change is supported only for a change of metal. On TiN and TiC, Ag, Cu, Co and Sn came out 0.5 to 1.2 J/m² too high. Pairs that reacted in the laboratory or were disputed were left out, though some are allowed here, such as Co on TiC. The angle was not scored, and the height is unchecked. Those six are all on the rock salt structure. Two that were found later, Cu on Mo₂C and Ag on Ti₂SnC, were missed by 0.1 and 0.2 J/m². The second was calculated to wet fully, so its value is just twice silver's surface energy. The other structures are unchecked, as are films of Sb, Bi and compounds.", "properties": {"work of adhesion": {"bar": "missed, with an error in a change of 1.30 J/m² where at most 0.45 was allowed, on 4 independent changes where 8 were needed", "least_change_taken_as_resolved": "1.5 J/m²"}}}, "work_of_adhesion_J_per_m2": 3.54, "work_to_part_J_per_m2": 3.54, "work_to_part_before_sides_relax_J_per_m2": 4.7, "work_to_part_by_PET_MAD_J_per_m2": 2.97, "given_back_as_sides_relax_J_per_m2": {"film": 1.03, "ceramic": 0.13}, "contact_angle_degrees": 41, "metal_surface_energy_J_per_m2": 2.02, "ceramic_surface_energy_mean_of_both_faces_J_per_m2": 3.46, "first_layer_above_highest_ceramic_atom_angstrom": 1.73, "first_layer_to_nearest_ceramic_atom": {"Cu–Ta": {"least_angstrom": 2.45, "mean_angstrom": 2.65, "film_atoms": 15, "film_atoms_near_the_least": 13, "near_means_within_angstrom": 0.35}, "Cu–C": {"least_angstrom": 2.07, "mean_angstrom": 3.06, "film_atoms": 15, "film_atoms_near_the_least": 4, "near_means_within_angstrom": 0.35}}, "in_the_top_angstrom_of_a_cell_of_the_bare_face": "2 Ta and 1 C", "area_angstrom2": 90.5, "film_principal_strains": [-0.0142, -0.0343], "angle_as_laid_between_film_shortest_in_plane_bond_and_face_shortest_repeat_degrees": 0.0, "k_mesh": [4, 2, 1], "crystals": ["Ta₂C is indexed in P-3m1, with a = 3.103 Å, c = 4.933 Å, as DFT relaxed it. It started from the Crystallography Open Database's entry 8101059, which PET-MAD relaxed first."], "structure_relaxed_by_PET_MAD": {"cell_angstrom": [[0.0, 7.295, 0.0], [-12.411, 0.0, 0.0], [0.0, 0.0, 26.263]], "elements": ["Ta", "Ta", "Ta", "Ta", "C", "C", "C", "C", "Ta", "Ta", "Ta", "Ta", "Ta", "Ta", "Ta", "Ta", "C", "C", "C", "C", "Ta", "Ta", "Ta", "Ta", "Ta", "Ta", "Ta", "Ta", "C", "C", "C", "C", "Ta", "Ta", "Ta", "Ta", "Ta", "Ta", "Ta", "Ta", "C", "C", "C", "C", "Ta", "Ta", "Ta", "Ta", "Ta", "Ta", "Ta", "Ta", "C", "C", "C", "C", "Ta", "Ta", "Ta", "Ta", "Cu", "Cu", "Cu", "Cu", "Cu", "Cu", "Cu", "Cu", "Cu", "Cu", "Cu", "Cu", "Cu", "Cu", "Cu", "Cu", "Cu", "Cu", "Cu", "Cu", "Cu", "Cu", "Cu", "Cu", "Cu", "Cu", "Cu", "Cu", "Cu", "Cu", "Cu", "Cu", "Cu", "Cu", "Cu", "Cu", "Cu", "Cu", "Cu", "Cu", "Cu", "Cu", "Cu", "Cu", "Cu", "Cu", "Cu", "Cu", "Cu", "Cu", "Cu", "Cu", "Cu", "Cu", "Cu", "Cu", "Cu", "Cu", "Cu", "Cu"], "positions_angstrom": [[-7.756, 5.422, 5.5], [-4.653, 5.422, 5.5], [-1.55, 5.422, 5.5], [-10.859, 5.422, 5.5], [-9.307, 3.929, 5.597], [-6.204, 3.929, 5.597], [-3.102, 3.929, 5.597], [-12.41, 3.929, 5.597], [-7.756, 2.494, 6.101], [-4.653, 2.494, 6.101], [-1.55, 2.494, 6.101], [-10.858, 2.494, 6.101], [-9.308, 0.162, 7.158], [-6.205, 0.162, 7.158], [-3.102, 0.162, 7.158], [-12.411, 0.162, 7.158], [-7.756, 5.945, 7.527], [-4.653, 5.945, 7.527], [-1.551, 5.945, 7.527], [-10.859, 5.945, 7.527], [-9.308, 4.449, 7.847], [-6.205, 4.449, 7.847], [-3.102, 4.449, 7.847], [-12.41, 4.449, 7.847], [-7.757, 2.131, 8.99], [-4.654, 2.131, 8.99], [-1.551, 2.131, 8.99], [-10.86, 2.131, 8.99], [-9.308, 0.624, 9.308], [-6.206, 0.624, 9.308], [-3.103, 0.624, 9.308], [0.0, 0.624, 9.308], [-7.757, 6.411, 9.663], [-4.654, 6.418, 9.646], [-1.552, 6.422, 9.654], [-10.86, 6.416, 9.648], [-9.308, 4.124, 10.835], [-6.207, 4.126, 10.83], [-3.098, 4.122, 10.797], [-12.417, 4.121, 10.8], [-7.755, 2.624, 11.136], [-4.651, 2.625, 11.124], [-1.551, 2.62, 11.117], [-10.861, 2.625, 11.129], [-9.305, 1.104, 11.445], [-6.208, 1.103, 11.448], [-3.102, 1.102, 11.464], [-12.413, 1.103, 11.465], [-7.756, 6.104, 12.813], [-4.64, 6.102, 12.631], [-1.55, 6.152, 12.684], [-10.868, 6.094, 12.637], [-9.332, 4.618, 13.042], [-6.173, 4.629, 13.029], [-3.073, 4.667, 12.953], [-12.442, 4.661, 12.96], [-7.741, 3.14, 13.222], [-4.586, 3.152, 13.213], [-1.562, 3.157, 13.205], [-10.93, 3.149, 13.221], [-18.401, 8.021, 14.045], [-15.693, 7.851, 14.171], [-12.172, 7.883, 14.172], [-9.525, 8.055, 14.028], [-20.194, 7.129, 15.386], [-17.906, 5.239, 15.063], [-15.344, 5.18, 14.971], [-12.626, 5.156, 14.978], [-10.087, 5.19, 15.088], [-20.202, 4.736, 15.447], [-17.825, 9.825, 15.504], [-15.31, 9.869, 15.402], [-12.774, 9.842, 15.422], [-10.294, 9.754, 15.54], [-20.266, 9.55, 15.538], [-18.957, 8.465, 17.198], [-16.5, 8.632, 17.148], [-14.055, 8.6, 17.123], [-11.603, 8.593, 17.17], [-9.116, 8.452, 17.21], [-18.916, 6.086, 17.162], [-16.466, 6.272, 16.94], [-13.988, 6.218, 16.918], [-11.515, 6.241, 16.954], [-9.074, 6.084, 17.165], [-18.993, 3.676, 17.224], [-16.529, 3.882, 17.075], [-14.038, 3.835, 17.072], [-11.549, 3.854, 17.093], [-9.083, 3.677, 17.204], [-17.754, 7.357, 18.982], [-15.271, 7.357, 18.982], [-12.789, 7.357, 18.982], [-10.307, 7.357, 18.982], [-20.236, 7.357, 18.982], [-17.754, 4.925, 18.982], [-15.271, 4.925, 18.982], [-12.789, 4.925, 18.982], [-10.307, 4.925, 18.982], [-20.236, 4.925, 18.982], [-17.754, 9.788, 18.982], [-15.271, 9.788, 18.982], [-12.789, 9.788, 18.982], [-10.307, 9.788, 18.982], [-20.236, 9.788, 18.982], [-18.995, 8.573, 20.762], [-16.512, 8.573, 20.762], [-14.03, 8.573, 20.762], [-11.548, 8.573, 20.762], [-9.066, 8.573, 20.762], [-18.995, 6.141, 20.762], [-16.512, 6.141, 20.762], [-14.03, 6.141, 20.762], [-11.548, 6.141, 20.762], [-9.066, 6.141, 20.762], [-18.995, 3.71, 20.762], [-16.512, 3.71, 20.762], [-14.03, 3.71, 20.762], [-11.548, 3.71, 20.762], [-9.066, 3.71, 20.762]]}, "structure_relaxed_by_DFT": {"cell_angstrom": [[0.0, 7.295, 0.0], [-12.411, 0.0, 0.0], [0.0, 0.0, 26.263]], "elements": ["Ta", "Ta", "Ta", "Ta", "C", "C", "C", "C", "Ta", "Ta", "Ta", "Ta", "Ta", "Ta", "Ta", "Ta", "C", "C", "C", "C", "Ta", "Ta", "Ta", "Ta", "Ta", "Ta", "Ta", "Ta", "C", "C", "C", "C", "Ta", "Ta", "Ta", "Ta", "Ta", "Ta", "Ta", "Ta", "C", "C", "C", "C", "Ta", "Ta", "Ta", "Ta", "Ta", "Ta", "Ta", "Ta", "C", "C", "C", "C", "Ta", "Ta", "Ta", "Ta", "Cu", "Cu", "Cu", "Cu", "Cu", "Cu", "Cu", "Cu", "Cu", "Cu", "Cu", "Cu", "Cu", "Cu", "Cu", "Cu", "Cu", "Cu", "Cu", "Cu", "Cu", "Cu", "Cu", "Cu", "Cu", "Cu", "Cu", "Cu", "Cu", "Cu", "Cu", "Cu", "Cu", "Cu", "Cu", "Cu", "Cu", "Cu", "Cu", "Cu", "Cu", "Cu", "Cu", "Cu", "Cu", "Cu", "Cu", "Cu", "Cu", "Cu", "Cu", "Cu", "Cu", "Cu", "Cu", "Cu", "Cu", "Cu", "Cu", "Cu"], "positions_angstrom": [[-7.756, 5.422, 5.5], [-4.653, 5.422, 5.5], [-1.55, 5.422, 5.5], [-10.859, 5.422, 5.5], [-9.307, 3.929, 5.597], [-6.204, 3.929, 5.597], [-3.102, 3.929, 5.597], [-12.41, 3.929, 5.597], [-7.756, 2.494, 6.101], [-4.653, 2.494, 6.101], [-1.55, 2.494, 6.101], [-10.858, 2.494, 6.101], [-9.308, 0.162, 7.158], [-6.205, 0.162, 7.158], [-3.102, 0.162, 7.158], [-12.411, 0.162, 7.158], [-7.756, 5.945, 7.527], [-4.653, 5.945, 7.527], [-1.551, 5.945, 7.527], [-10.859, 5.945, 7.527], [-9.308, 4.449, 7.847], [-6.205, 4.449, 7.847], [-3.102, 4.449, 7.847], [-12.41, 4.449, 7.847], [-7.757, 2.131, 8.99], [-4.654, 2.131, 8.99], [-1.551, 2.131, 8.99], [-10.86, 2.131, 8.99], [-9.308, 0.624, 9.308], [-6.206, 0.624, 9.308], [-3.103, 0.624, 9.308], [0.0, 0.624, 9.308], [-7.756, 6.405, 9.632], [-4.65, 6.414, 9.618], [-1.551, 6.415, 9.626], [-10.863, 6.413, 9.62], [-9.298, 4.118, 10.802], [-6.214, 4.119, 10.796], [-3.098, 4.112, 10.762], [-12.414, 4.111, 10.766], [-7.756, 2.607, 11.106], [-4.655, 2.617, 11.097], [-1.55, 2.61, 11.091], [-10.856, 2.616, 11.102], [-9.307, 1.092, 11.418], [-6.203, 1.093, 11.417], [-3.098, 1.099, 11.439], [-12.415, 1.098, 11.439], [-7.756, 6.091, 12.773], [-4.641, 6.078, 12.587], [-1.55, 6.125, 12.639], [-10.869, 6.075, 12.593], [-9.325, 4.596, 13.011], [-6.182, 4.603, 13.0], [-3.077, 4.635, 12.926], [-12.44, 4.631, 12.932], [-7.741, 3.1, 13.197], [-4.595, 3.127, 13.18], [-1.56, 3.133, 13.168], [-10.921, 3.126, 13.187], [-18.39, 8.001, 14.003], [-15.725, 7.837, 14.132], [-12.165, 7.868, 14.125], [-9.541, 8.025, 13.997], [-20.19, 7.109, 15.312], [-17.924, 5.257, 15.002], [-15.358, 5.146, 14.927], [-12.616, 5.127, 14.935], [-10.077, 5.227, 15.026], [-20.206, 4.718, 15.374], [-17.834, 9.821, 15.452], [-15.318, 9.863, 15.329], [-12.754, 9.84, 15.349], [-10.279, 9.761, 15.487], [-20.264, 9.543, 15.49], [-18.959, 8.458, 17.121], [-16.497, 8.604, 17.062], [-14.047, 8.588, 17.032], [-11.592, 8.575, 17.084], [-9.109, 8.447, 17.132], [-18.938, 6.084, 17.096], [-16.479, 6.247, 16.876], [-13.994, 6.206, 16.848], [-11.514, 6.225, 16.889], [-9.066, 6.087, 17.096], [-18.996, 3.677, 17.15], [-16.532, 3.862, 16.997], [-14.035, 3.823, 16.976], [-11.542, 3.841, 17.015], [-9.078, 3.681, 17.133], [-17.752, 7.354, 18.888], [-15.27, 7.354, 18.888], [-12.788, 7.354, 18.888], [-10.306, 7.354, 18.888], [-20.234, 7.354, 18.888], [-17.752, 4.923, 18.888], [-15.27, 4.923, 18.888], [-12.788, 4.923, 18.888], [-10.306, 4.923, 18.888], [-20.234, 4.923, 18.888], [-17.752, 9.786, 18.888], [-15.27, 9.786, 18.888], [-12.788, 9.786, 18.888], [-10.306, 9.786, 18.888], [-20.234, 9.786, 18.888], [-18.993, 8.57, 20.668], [-16.511, 8.57, 20.668], [-14.029, 8.57, 20.668], [-11.547, 8.57, 20.668], [-9.064, 8.57, 20.668], [-18.993, 6.139, 20.668], [-16.511, 6.139, 20.668], [-14.029, 6.139, 20.668], [-11.547, 6.139, 20.668], [-9.064, 6.139, 20.668], [-18.993, 3.707, 20.668], [-16.511, 3.707, 20.668], [-14.029, 3.707, 20.668], [-11.547, 3.707, 20.668], [-9.064, 3.707, 20.668]]}, "notes_on_the_results": {"warnings": ["In every placing that PET-MAD tried, some atom left its layer, so this interface is not abrupt."]}, "run_times": ["search of a film's placings with PET-MAD (120 atoms): 141 s on 16 vCPUs (AMD EPYC).", "r²SCAN+rVV10 relaxation of a slab, 6 runs (60 to 120 atoms): 42 to 1,179 s each on 16 vCPUs (AMD EPYC, Intel Xeon)."]}